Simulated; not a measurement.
{"formula": "Ta5VC6", "space_group": "C2/m", "property": "magnetic ground state among collinear orders", "method": {"name": "r²SCAN", "program": "dft", "known_error": "On metals of V to Ni other than oxides and halides in our tests, it told rightly whether a magnet has a net moment or is an antiferromagnet in 82 of 96, made strong magnets' net moments 14% too large on average, and gave moments to 13 of 22 that have no magnetic order. Its competing phases and elements may have used one too. Put on one zero, their energies agreed within 0.13 meV per atom in nine of ten, but about one magnetic run in fifty ended in another state."}, "notes": ["The moments are spins alone, and a site's is that within a sphere whose radius is about 0.4 of its atom's shortest bond.", "A label such as Ta1 counts that element's sites, in the structure's order.", "The values with spin–orbit coupling rest on a further run, with no atom moved and the spins started along c. All the others leave it out.", "r²SCAN can give a metal moments that are too large, or that the real one lacks, and can choose the wrong order."], "caution": "Some of these results are doubtful; see the notes after them.", "values": {"magnetic_order": "antiferromagnetic", "kind_of_order_is_decided_in_this_method": true, "net_moment_μB_per_formula_unit": 0.0, "site_moments_μB": {"Ta1": [0.03, -0.03], "Ta2": [0.03, -0.03], "V": [1.09, -1.09]}, "with_spin_orbit": {"sizes_of_spin_moments_μB": {"V": 1.11}}, "without_it_on_the_same_k_points": {"sizes_of_spin_moments_μB": {"V": 1.1}}, "list_of_orders": [{"order": "the ground state's order (spins opposed in 3/4 of the V–V pairs at 5.43 Å and none at 6.26 Å)", "energy_meV_per_magnetic_atom": -15.0}, {"order": "parallel spins", "energy_meV_per_magnetic_atom": 0}, {"order": "spins opposed in half of the V–V pairs at 5.43 Å and none at 6.26 Å", "energy_meV_per_magnetic_atom": 4.2}, {"order": "spins opposed in 3/4 of the V–V pairs at 5.43 Å and all at 6.26 Å", "energy_meV_per_magnetic_atom": 5.7}]}, "structure": {"cell": {"a": 5.424, "b": 9.405, "c": 5.418, "beta": 109.38}, "sites": [["Ta", "2a", 0, 0, 0], ["Ta", "4g", 0, 0.337, 0], ["Ta", "4h", 0, 0.1658, 0.5], ["V", "2d", 0, 0.5, 0.5], ["C", "4i", 0.2518, 0, 0.7478], ["C", "8j", 0.2488, 0.3339, 0.7489]], "relaxed_in": "r²SCAN", "starting_structure": "a calculated one from the Alexandria database"}, "ground_state": {"method": "r²SCAN", "program": "dft", "energy_above_hull_meV_per_atom": 19}, "notes_on_the_results": {"notes": ["By their coarse meshes of k-points, the list's energies can be several meV off.", "Spins are opposed in 3/4 of the V–V pairs at 5.42 Å and in none at 6.27 Å. The spins form alternating (1 1 −1) layers, 4.0 Å apart.", "This is the lowest state found from seven collinear starts. The list's distances and energies, per V, are from rougher runs with fewer k-points, on the structure relaxed from parallel spins. With the two compared states relaxed and with the full k-points, this state lies 21 meV per V below parallel spins. The list leaves out further states, from +13.5 up."]}}